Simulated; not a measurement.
{"formula": "BiSiTe3", "space_group": "R-3", "property": "point defect", "of": {"defect": "Sb on Te's site"}, "method": {"name": "HSE06 supercell at one k-point, with the atoms held where r²SCAN+rVV10 left them after a search in PBEsol, and corrected for its size", "program": "VASP 6.6.1, with our DFT code for the band gap and the permittivities, and pydefect 0.10.1 for the correction"}, "notes": ["Charges from +3 to −1 were calculated, in a supercell of 50 atoms whose images lie 11.1 Å apart. There, at one mean-value k-point, away from Γ, VASP relaxed 15 defect structures with PBEsol, and then, with r²SCAN+rVV10, the best at each charge that the defect held. A relaxation stops, often at its first step in the second functional, once it is predicted to gain under 4 meV more in the first or 8 meV in the second, and that gain is counted. One that runs out of steps may have up to 50 meV left. The size correction (after Kumagai and Oba) uses a static permittivity of 10 to 33 by axis.", "Only the nearest neighbours are listed, so longer bonds may be left out.", "The remaining notes are on the crystal's structure and ground state.", "The ground state's two gaps alone don't show whether spin–orbit coupling has inverted the bands.", "Without spin–orbit coupling, the gap in r²SCAN+rVV10 of a compound of Pb, Bi or Po can be far wider than the real one, as it is in PbTe and Bi₂Te₃.", "With spin–orbit coupling a gap in r²SCAN+rVV10 is usually too narrow, unless the bands are inverted, so it needn't be nearer the real one than the gap without."], "caution": "Some of these results are doubtful; see the notes after them.", "values": {"host_band_gap_eV": 1.24, "stable_charges": [1, -1], "further_charges_may_be_stable": true, "transition_levels": [{"charges": "+1/-1", "above_valence_band_eV": 0.04, "below_conduction_band_eV": 1.2}]}, "structure": {"cell": {"a": 7.302, "c": 21.84}, "sites": [["Bi", "6c", 0, 0, 0.1671], ["Si", "6c", 0, 0, 0.4471], ["Te", "18f", 0.002, 0.3272, 0.591]], "relaxed_in": "r²SCAN+rVV10", "starting_structure": "a calculated one from the Open Quantum Materials Database"}, "ground_state": {"method": "r²SCAN+rVV10", "program": "our DFT code", "energy_above_hull_meV_per_atom": 0, "magnetic_order": "none"}, "notes_on_the_results": {"notes": ["VASP then ran HSE06 on four of the defect's structures and on the perfect cell, with the atoms held. Those are the states that were stable in r²SCAN or might become so, and the hybrid hasn't tested any other charge. The valence-band top is the perfect cell's highest level, moved by r²SCAN's step from its k-point to the true top, and the gap of 1.2 eV is HSE06's by our DFT code. These values leave out spin–orbit coupling, which narrows the ground state's gap by 0.73 eV.", "As the Fermi level rises through the gap, the defect's charge goes from +1 to −1. (+1/−1) lies 0.04 eV above the valence-band top and 1.20 eV below the conduction-band bottom. It takes more than one electron at once, but there the charge 0 lies 0.02 eV higher by a hydrogen-like estimate, so near that a negative U isn't shown.", "Counting from the valence-band top, the study from r²SCAN+rVV10's energies, in the same gap, has (0/−1) shallow, about 0.019 eV from the valence-band top by a hydrogen-like model.", "At a charge of −1, it has 1 Si at 2.57 Å and 2 Bi at 3.03 to 3.07 Å, where Te had 1 Si at 2.52 Å and 2 Bi at 3.16 Å. At a charge of +1, it has 1 Si at 2.61 Å, 1 Te at 2.95 Å and 1 Bi at 3.18 Å, where Te had 1 Si at 2.52 Å and 1 Bi at 3.17 Å, and lies 0.5 Å off the site, and one Te atom has moved 0.7 Å towards the defect's site.", "A charge of 0 came out stable in r²SCAN, and here its energy is only an estimate, so the level that skips it may be false.", "The level (+1/−1) lies so near the valence-band top that the charge +1 may not be stable."], "on_the_method": {"known_error": "Only two deep acceptors' levels were checked, which were 0.06 and 0.13 eV deeper than measured."}}, "run_times": {"this_property": ["Our DFT code, r²SCAN single point, 2 runs (10 atoms): 7 s (32 k-points) and 12 s (5×5×5 k-mesh) on 4 vCPUs (AMD EPYC).", "Our DFT code, r²SCAN single point with band energies, 3 runs (10 atoms): from 7 s (32 k-points, bands at 4 k-points) to 21 s (32 k-points, bands at 51 k-points) on 4 vCPUs (AMD EPYC), summing to 38 s.", "Our DFT code, HSE06 single point with band energies (10 atoms, 4×4×4 k-mesh, bands at 2 k-points): 1.7 min on 16 vCPUs (AMD EPYC).", "Our DFT code, r²SCAN DFPT Γ-point phonons, permittivity and Born charges with their ground state (10 atoms, 81 k-points, further k-points of its own for the field's response): 97 s on 16 vCPUs (AMD EPYC).", "pydefect, finite-size charge corrections, 22 runs: 2 to 3 s each on 4 vCPUs (AMD EPYC), summing to 46 s.", "Its runs, timed or not, include those on the perfect crystal, and the semilocal search for the defect's structures."]}}